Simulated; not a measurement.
{"formula": "WRuB", "space_group": "Pnma", "property": "optical response and colour of a metal", "method": {"name": "r²SCAN", "program": "dft", "known_error": "In our tests on 21 metals, its reflectance near 633 nm missed the measured one by 4 percentage points in the median, but by 19 to 28 in copper, TiN and AuAl₂, and in an earlier test by 38 in VN."}, "notes": ["The spectrum is that of independent particles, without local fields or spin–orbit coupling. The free electrons' damping isn't calculated, but taken as 0.1 eV. The transitions between bands are smeared by 0.1 eV, and their lifetimes, which would smooth peaks and dips, are left out.", "A reflectance is a flat surface's at normal incidence, and the colour is that of its mirror reflection in daylight. They and ε are means over polarisations. The film is free-standing and has that mean ε, and the sunlight is AM1.5G. The sphere is far smaller than the wavelength, and a value for a range is a mean over photon energy.", "The lowest plasmon is taken as the first energy at which ε₁ rises through zero with an ε₂ under 2, or under 5 if that zero is sharp."], "values": {"unscreened_plasma_energy_of_free_electrons_eV": 4.06, "least_unscreened_plasma_energy_over_polarisations_eV": 2.44, "polarisation_of_plasmon_and_onset": "along b", "lowest_plasmon_eV": null, "interband_onset_eV": null, "reflectance_percent": {"450 nm": 56, "550 nm": 54, "633 nm": 58, "650 nm": 58}, "permittivity_at_633_nm": {"ε1": 8.8, "ε2": 31}, "interband_ε2": {"0.5 eV": 62, "0.75 eV": 51, "1 eV": 33, "1.25 eV": 25, "1.5 eV": 25, "2 eV": 29, "3 eV": 25, "5 eV": 14}, "colour_CIELAB": {"L*": 79, "a*": 3, "b*": -1, "C*": 3}, "sunlight_absorbed_by_an_opaque_piece_percent": 42, "daylight_through_a_10_nm_film_percent": 16, "width_of_hyperbolic_range_eV": 0.0, "absorption_of_a_small_sphere_in_water_um2_per_um3": {"400 to 700 nm": 8.4, "700 to 1350 nm": 3.2}, "mean_interband_ε2_from_800_to_2500_nm": 38}, "structure": {"cell": {"a": 6.872, "b": 2.822, "c": 7.228}, "sites": [["W", "4c", 0.0122, 0.25, 0.1724], ["Ru", "4c", 0.169, 0.25, 0.5322], ["B", "4c", 0.2624, 0.25, 0.8224]], "relaxed_in": "r²SCAN", "starting_structure": "a calculated one, made by putting other elements into a structure from the Materials Project or the Crystallography Open Database and relaxing it with the learned potential PET-OMat"}, "ground_state": {"method": "r²SCAN", "program": "dft", "energy_above_hull_meV_per_atom": 51, "magnetic_order": "none"}, "notes_on_the_results": {"notes": ["The free electrons' plasma energy is 4.06 eV (2.9 along a, 5.9 along b and 2.4 along c). The plasmon is given for light polarised along b, where the crystal conducts best. That polarisation's ε₁ first rises through zero at 1.96 eV, but with an ε₂ of 26 that is too damped to count as a plasmon. That polarisation has no plasmon up to 24 eV.", "Up to 8 eV, the mean ε₂ of the transitions between bands has a local peak of 31 at 1.8 eV. For light polarised along b, the ε₂ of the transitions between bands is already over 1 at 0.3 eV, the lowest energy that is looked at, so no onset is given.", "The absorption of a small sphere of it in water has no strong, clear peak between 0.5 and 5 eV, but rises to 38 μm² per μm³ by 5 eV. The sphere's plasmon needs ε₁ near −3.5 and a small ε₂.", "From 0.44 eV to 1.95 eV, ε₁ is negative for one polarisation and positive for another, and that is the widest of several such stretches. But to count as hyperbolic it has to be larger in size than ε₂ in both, and no such range is 0.05 eV wide. Within that stretch it comes nearest at 0.92 eV, where ε is 9.5 + 29i along a, −44 + 63i along b and 19 + 25i along c.", "The remaining notes are on the crystal's structure and ground state.", "Another structure of this formula, one from Alexandria in space group C2/m, lies 19 meV per atom below the crystal."]}, "run_times": {"this_property": ["r²SCAN single point with independent-particle optics (12 atoms, 440 k-points, 220-point k-mesh for the optics, 155 bands, k·p interpolation between the k-points): 66 s on 4 vCPUs (AMD EPYC)."]}}